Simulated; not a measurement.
{"formula": "Fe2SnSb2", "space_group": "C2/c", "property": "relaxed structure and formation energy", "method": {"name": "r²SCAN", "program": "dft", "known_error": "On magnetic metals in our tests, it missed measured formation enthalpies by 0.08 eV per atom and volumes by 2% on average. Its competing phases and elements may have used any of our builds. Put on one zero, their energies agreed within 0.13 meV per atom in nine of ten, but about one magnetic run in fifty ended in another state."}, "notes": ["A learned potential took the relaxation's first steps, and DFT finished it. No distortion of lower symmetry was looked for, except any that an order of spins or orbitals brings, so the crystal may be unstable against one.", "The values with spin–orbit coupling rest on a further run, with no atom moved and the spins started along c. All the others leave it out.", "The hull is built from a list of measured and predicted phases of these elements, in the same method. Most of those were relaxed by a learned potential and then loosely by DFT, which in a few left the potential's cell as it was.", "In our tests the cohesive energies of 22 transition metals missed by 0.4 eV per atom on average, and a compound carries its elements' errors in proportion.", "The states at the Fermi level are averaged over about 0.1 eV.", "Our list of phases has no other structure of this formula, so none was compared.", "r²SCAN puts the magnetic metals Cr, Fe and Co too low in energy beside many of their compounds, so one that has been made can seem unstable, most of all where that element is among its competing phases. In our tests, the formation energies of CoSb, Co₂P, Zr₂Co, HfCo₂, FeGe, FeSi and Cr₃Si lay about 0.1 to 0.2 eV per atom above measured ones, but those of Pt's alloys with Cr or Fe (CrPt₃, FePt, FePt₃ and Fe₃Pt) lay about as far below. r²SCAN puts grey tin, the reference for Sn, about 0.1 eV per atom too far below white tin, the metal (against the real difference in Mehl et al., arXiv:2010.07168). So a metal's formation energy can be about 0.1 eV too high for each Sn atom, as our fit to measured intermetallics also finds, with a wide scatter. That changes its energy above the hull only where elemental Sn is a competing phase.", "r²SCAN can give a metal moments that are too large, or that the real one lacks, and can choose the wrong order."], "structure": {"cell": {"a": 11.45, "b": 6.902, "c": 6.56, "beta": 125.78}, "sites": [["Fe", "8f", 0.0794, 0.2431, 0.4798], ["Sn", "4e", 0, 0.5947, 0.25], ["Sb", "8f", 0.1742, 0.0828, 0.236]], "relaxed_in": "r²SCAN", "before_relaxation": {"source": "a calculated one from the Alexandria database", "space_group": "C2/c", "cell": {"a": 10.479, "b": 6.629, "c": 6.638, "beta": 122.44}, "sites": [["Fe", "8f", 0.0917, 0.2485, 0.4874], ["Sn", "4e", 0, 0.5972, 0.25], ["Sb", "8f", 0.1672, 0.0755, 0.2234]]}}, "values": {"formation_energy_eV_per_atom": 0.167, "energy_above_hull_meV_per_atom": 175, "cohesive_energy_eV_per_atom": 3.37, "band_gap_eV": 0.0, "states_at_fermi_level_per_eV_per_atom": 0.62, "unenhanced_sommerfeld_coefficient_mJ_per_K2_per_mol_of_atoms": 1.46, "density_g_per_cm3": 7.48, "volume_Å3_per_atom": 21.03, "magnetic_order": "antiferromagnetic", "kind_of_order_is_decided_in_this_method": true, "net_moment_μB_per_formula_unit": 0.0, "formation_energy_with_spin_orbit_eV_per_atom": 0.169, "band_gap_with_spin_orbit_eV": 0.0, "states_at_fermi_level_with_spin_orbit_per_eV_per_atom": 0.62, "dimensions_of_bonding": 3, "is_polar": false, "nearest_neighbours_Å": {"Fe–Fe": 2.45, "Fe–Sb": 2.59, "Fe–Sn": 2.67}, "neighbours": {"Fe": "1 Fe at 2.45 Å, 4 Sb at 2.59 to 2.64 Å and 2 Sn at 2.67 and 2.72 Å", "Sn": "4 Fe (2 at 2.67 and 2 at 2.72 Å) and 4 Sb (2 at 3.41 and 2 at 3.48 Å)", "Sb": "4 Fe at 2.59 to 2.64 Å and 2 Sn at 3.41 and 3.48 Å"}, "shortest_distances_of_other_pairs_Å": {"Sb–Sb": 3.47, "Sn–Sn": 3.53}, "lowest_mixture_of_other_formulas": [{"formula": "SnSb", "space_group": "C2/m", "share_of_atoms": 0.4, "formation_energy_eV_per_atom": -0.019, "structure_is_by_analogy": true}, {"formula": "Fe", "share_of_atoms": 0.4}, {"formula": "Sb", "share_of_atoms": 0.2}], "energy_above_that_mixture_meV_per_atom": 175}, "notes_on_the_results": {"notes": ["The formation energy is relative to ferromagnetic bcc Fe, grey Sn and rhombohedral Sb."]}, "run_times": {"relaxation_and_ground_state": ["The learned potential PET-OMat, first guess at the structure, which DFT may not use (10 atoms): 7 s on 4 vCPUs (AMD EPYC).", "r²SCAN single point, 2 runs (10 atoms): 11 s (6×6×6 k-mesh, light settings) and 27 s (48 k-points, spin-polarised) on 4 vCPUs (AMD EPYC).", "r²SCAN single point, 18 runs (spin-polarised): from 12 s (10 atoms, 6×6×6 k-mesh, light settings) to 60 s (10 atoms, 432 k-points) on 16 vCPUs, summing to 6.7 min.", "r²SCAN relaxation, 6 runs (spin-polarised): from 22 s (10 atoms, 192 k-points, 5 steps) to 1.7 min (20 atoms, 96 k-points, 13 steps) on 16 vCPUs, summing to 4.8 min.", "r²SCAN single point with band energies (10 atoms, 432 k-points, bands at 282 k-points, spin-polarised): 55 s on 16 vCPUs (AMD EPYC).", "r²SCAN single point with density of states (10 atoms, 105 k-points, 840-point k-mesh for the density of states, spin-polarised): 29 s on 16 vCPUs (AMD EPYC).", "r²SCAN+SOC single point with density of states (10 atoms, 105 k-points, 840-point k-mesh for the density of states): 3.0 min on 16 vCPUs (Intel Xeon).", "Together these used 4.3 vCPU-hours."]}}